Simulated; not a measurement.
{"material": "amorphous SiO₂/largely crystalline HfO₂ with an oxide layer of Sm", "family": "dipole layers between amorphous silica and largely crystalline hafnia", "design": {"dopant": "Sm", "codopant": null, "share": 50}, "added_cations_1e14_per_cm2": {"Sm": 7.26}, "method": "Learned potentials made this structure. NEP89 quenched the two films, and PET-MAD relaxed them, and then, with every mass set to 25 u, melted the middle of the stack at 5000 K, held it at 3200 K for 4.5 ps, cooled it to 1400 K in 9 ps and then to 100 K, and relaxed it. r²SCAN in our DFT code at 500 eV (PAW, Γ point, dipole correction) then relaxed it for up to 12 steps, towards 0.12 eV/Å. Atoms tagged 0 stayed where the potentials put them, and those tagged 2 moved as one body. The undoped stacks' and crystalline oxides' values were calculated beforehand in our DFT code, with the same PAW files. A threshold shift is the vacuum step of a blank, which is the same stack with a layer of HfO₂, less this stack's. The learned potential is poor for open 4f shells, so it melted Y in place of Sm, and only the DFT relaxation tells the two apart. There Sm is trivalent, with its 4f electrons held in the core, so their levels are left out of the gap.", "check_against_measurements": "This method missed its check: for six elements, differences between mean shifts were 0.32 V off, where 0.25 was allowed and predicting no change gives 0.44. That supports a large change's direction, and not its size. The other quantities are unchecked. No measured shift was compared for Sm.", "limits": "There is no silicon channel, gate metal or fixed charge, and the layer was put at the interface by hand. The potentials have no explicit long-range electrostatics. PET-MAD's energies favour large dipoles more than r²SCAN's do, so it probably exaggerates differences between layers. The slab's free faces can set its gap. The melt's height is fixed by an assumed volume for each oxide, which the added thickness mostly repeats.", "note": "This is one small glass. Its step scatters from glass to glass by 0.6 to 1.2 V, depending on the layer, so only the mean of many is a prediction. A state's shares are as our DFT code divides it among the atoms, and another division would give other shares.", "caution": "Some of these results are doubtful; see the notes after them.", "zero_of_the_shifts": "The blank only adds HfO₂ to HfO₂, which should shift nothing, yet its vacuum step lies 0.26 ± 0.05 V from that of the stack with no layer, for an unknown cause. So the zero of these shifts is unsure by about that much, and those from the blank were mostly more negative than the measured ones.", "threshold_shift_of_all_cells_V": {"mean": -0.612, "standard_error": 0.08, "cells": 127, "mean_from_the_stack_with_no_layer": -0.344}, "r2SCAN": {"vacuum_step_hafnia_less_silica_eV": -0.006, "slab_gap_eV": 4.051, "highest_filled_state_shares": {"O": 0.95, "Si": 0.0, "Hf": 0.04, "Sm": 0.0}, "lowest_empty_state_shares": {"O": 0.54, "Si": 0.03, "Hf": 0.31, "Sm": 0.12}, "threshold_shift_V": -0.768, "largest_force_left_eV_per_angstrom": 0.266, "dopants": {"Sm": {"effective_coordination_number": 4.9, "oxygen_bond_angstrom": 2.305, "share_of_its_oxygens_on_Si": 0.21, "share_of_its_oxygens_on_Hf": 0.75}}, "Si_O_Si_bridges": 45, "oxygens_on_one_Si": 6, "O_O_bonds": 0}, "structure_from_the_learned_potentials": {"cell_angstrom": [10.5, 10.5, 29.0], "elements": "O O O O O O Si O O O O Si O Si O O O O O O Si Si O O O Si O O Si Si O O Si O O O Si Si O O O Si O Si O Si O O O O O Si Si Si O O Si Si O Si O Si O Si O O O Si O O O Si O O O Hf O O O Hf Hf Hf O O O Hf Hf O O O O O O O O O O O Hf O O Hf O Hf O Hf O O Hf Hf O O Hf O O Hf Hf Hf O O O O O Hf Hf Hf O O O O O O Hf O O O Hf Hf O O Hf Hf O O Sm Sm Sm O O O O O Sm Sm O O Sm O O O Sm O Sm O", "tags": "10001101011011010100010001101011110100110100101110011000110110110010001012112222121121221212222111111221211221212112211222212111121221121112221211111111111111111111", "positions_angstrom": [[0.396, 5.678, 12.594], [0.661, 9.747, 8.02], [6.392, 0.08, 5.755], [7.056, 6.276, 7.644], [9.293, 1.196, 11.639], [6.612, 4.52, 9.584], [3.548, 4.322, 8.266], [1.365, 1.312, 12.3], [1.014, 5.761, 5.397], [1.636, 9.622, 10.732], [4.831, 8.662, 13.181], [2.032, 4.522, 5.696], [3.685, 0.214, 12.068], [6.714, 9.384, 9.817], [0.21, 8.219, 5.902], [8.689, 2.271, 9.341], [8.786, 9.761, 6.744], [3.782, 5.301, 9.556], [6.623, 9.384, 8.169], [3.448, 2.837, 8.914], [7.683, 5.137, 8.575], [5.082, 9.891, 12.127], [4.848, 4.446, 7.297], [6.923, 8.059, 5.819], [3.56, 4.6, 5.044], [10.311, 6.3, 9.393], [5.268, 4.514, 11.717], [0.083, 6.417, 7.808], [1.506, 10.403, 9.286], [8.781, 2.547, 7.769], [7.549, 8.155, 10.539], [2.602, 4.337, 11.715], [2.125, 10.368, 12.138], [1.681, 9.635, 13.495], [0.452, 0.403, 5.641], [0.131, 3.393, 11.381], [10.4, 6.648, 6.198], [6.131, 1.59, 6.322], [0.995, 5.398, 9.991], [9.039, 7.602, 12.916], [1.228, 3.154, 5.247], [1.043, 4.737, 11.488], [7.602, 1.926, 6.881], [0.953, 1.858, 6.208], [9.996, 7.47, 10.492], [5.069, 4.354, 5.69], [8.838, 5.648, 9.555], [5.295, 9.331, 10.589], [7.358, 2.925, 11.504], [2.431, 1.623, 6.817], [10.278, 2.245, 7.262], [0.273, 1.808, 11.228], [8.041, 1.667, 10.684], [3.51, 1.493, 8.009], [5.62, 2.829, 5.37], [5.017, 1.381, 7.476], [4.247, 7.171, 13.438], [6.791, 4.44, 11.197], [8.871, 6.285, 5.712], [3.88, 5.188, 11.188], [0.752, 1.286, 9.754], [7.275, 6.494, 6.053], [7.763, 5.662, 11.831], [8.597, 7.236, 11.405], [2.263, 4.556, 7.308], [8.531, 4.134, 7.637], [7.309, 0.355, 10.159], [10.399, 9.663, 6.574], [6.222, 5.468, 5.298], [3.064, 0.186, 8.819], [3.066, 4.47, 16.086], [7.186, 9.444, 6.634], [3.765, 1.18, 15.573], [3.979, 10.254, 23.944], [7.488, 1.233, 20.278], [9.185, 6.867, 19.474], [9.215, 2.607, 21.942], [7.475, 7.814, 23.898], [7.481, 10.256, 23.947], [5.726, 3.855, 23.526], [5.805, 7.629, 19.397], [7.478, 1.196, 22.421], [8.96, 4.135, 15.941], [7.343, 6.464, 20.375], [3.976, 2.561, 23.894], [2.475, 10.182, 19.887], [3.981, 6.441, 22.42], [9.228, 0.077, 22.133], [1.89, 8.41, 19.173], [3.976, 5.004, 23.952], [9.762, 8.758, 18.67], [2.221, 2.601, 21.941], [0.481, 5.001, 23.956], [9.223, 7.855, 21.941], [5.73, 0.078, 22.129], [4.438, 9.233, 19.625], [7.222, 3.186, 17.911], [6.738, 9.627, 15.485], [7.66, 5.218, 17.106], [7.132, 2.081, 15.465], [0.694, 2.809, 16.92], [5.731, 9.106, 23.519], [5.724, 2.604, 21.938], [1.198, 4.891, 16.704], [7.476, 5.006, 23.956], [9.027, 0.076, 19.388], [2.975, 7.206, 14.474], [0.471, 2.559, 23.897], [9.225, 3.856, 23.531], [5.679, 0.334, 19.676], [5.73, 5.325, 22.136], [3.914, 1.107, 20.352], [7.478, 6.444, 22.426], [4.1, 6.466, 20.136], [0.459, 5.854, 15.153], [2.232, 9.103, 23.519], [0.482, 6.438, 22.424], [8.89, 2.203, 16.667], [0.073, 6.455, 17.785], [2.237, 7.85, 21.934], [7.471, 2.563, 23.899], [3.985, 7.812, 23.892], [9.229, 5.329, 22.144], [2.233, 6.316, 19.45], [3.978, 1.192, 22.419], [1.093, 2.433, 18.864], [0.45, 6.385, 20.38], [7.092, 9.306, 19.53], [0.549, 0.666, 20.247], [0.486, 7.809, 23.891], [8.553, 0.294, 17.533], [2.23, 5.323, 22.134], [9.229, 9.108, 23.524], [2.395, 9.38, 16.406], [7.532, 7.092, 18.07], [0.479, 10.25, 23.95], [0.992, 8.218, 17.312], [4.226, 6.145, 16.133], [8.874, 4.98, 18.817], [2.226, 0.075, 22.13], [0.477, 1.191, 22.424], [2.227, 3.855, 23.526], [5.399, 0.819, 17.814], [5.731, 7.854, 21.934], [0.825, 7.618, 13.862], [5.301, 2.633, 16.515], [4.653, 9.796, 16.36], [6.287, 0.286, 12.648], [9.583, 2.194, 18.887], [2.18, 0.877, 18.301], [5.015, 7.644, 17.416], [9.762, 1.167, 15.176], [8.018, 3.433, 19.942], [7.742, 0.503, 14.178], [1.801, 4.343, 18.861], [5.234, 6.282, 14.349], [9.026, 5.441, 14.099], [2.462, 6.586, 17.369], [8.005, 6.535, 15.574], [5.681, 4.904, 16.757], [8.235, 8.544, 16.558], [3.824, 6.626, 11.946], [1.635, 0.66, 15.439], [10.328, 8.644, 15.716]]}, "structure_after_r2SCAN": {"cell_angstrom": [10.5, 10.5, 29.0], "elements": "O O O O O O Si O O O O Si O Si O O O O O O Si Si O O O Si O O Si Si O O Si O O O Si Si O O O Si O Si O Si O O O O O Si Si Si O O Si Si O Si O Si O Si O O O Si O O O Si O O O Hf O O O Hf Hf Hf O O O Hf Hf O O O O O O O O O O O Hf O O Hf O Hf O Hf O O Hf Hf O O Hf O O Hf Hf Hf O O O O O Hf Hf Hf O O O O O O Hf O O O Hf Hf O O Hf Hf O O Sm Sm Sm O O O O O Sm Sm O O Sm O O O Sm O Sm O", "tags": "10001101011011010100010001101011110100110100101110011000110110110010001012112222121121221212222111111221211221212112211222212111121221121112221211111111111111111111", "positions_angstrom": [[0.253, 5.5, 12.35], [0.661, 9.747, 8.02], [6.392, 0.08, 5.755], [7.056, 6.276, 7.644], [9.203, 1.006, 11.574], [6.606, 4.476, 9.545], [3.548, 4.322, 8.266], [1.264, 0.962, 12.33], [1.014, 5.761, 5.397], [1.623, 9.439, 10.625], [4.76, 8.36, 13.166], [2.032, 4.522, 5.696], [3.645, -0.058, 12.008], [6.692, 9.367, 9.809], [0.21, 8.219, 5.902], [8.673, 2.22, 9.332], [8.786, 9.761, 6.744], [3.743, 5.31, 9.53], [6.623, 9.384, 8.169], [3.448, 2.837, 8.914], [7.683, 5.137, 8.575], [5.032, 9.615, 12.112], [4.848, 4.446, 7.297], [6.923, 8.059, 5.819], [3.56, 4.6, 5.044], [10.326, 6.2, 9.377], [5.226, 4.384, 11.629], [0.083, 6.417, 7.808], [1.523, 10.342, 9.273], [8.781, 2.547, 7.769], [7.679, 8.215, 10.423], [2.55, 4.135, 11.597], [2.093, 10.064, 12.092], [1.718, 9.193, 13.364], [0.452, 0.403, 5.641], [0.092, 3.146, 11.505], [10.4, 6.648, 6.198], [6.131, 1.59, 6.322], [0.89, 5.092, 9.848], [8.982, 7.792, 12.795], [1.228, 3.154, 5.247], [0.986, 4.498, 11.363], [7.602, 1.926, 6.881], [0.953, 1.858, 6.208], [10.094, 7.365, 10.486], [5.069, 4.354, 5.69], [8.806, 5.675, 9.554], [5.292, 9.089, 10.559], [7.433, 2.957, 11.513], [2.431, 1.623, 6.817], [10.278, 2.245, 7.262], [0.225, 1.562, 11.272], [7.981, 1.635, 10.668], [3.51, 1.493, 8.009], [5.62, 2.829, 5.37], [5.017, 1.381, 7.476], [4.237, 6.824, 13.385], [6.772, 4.439, 11.162], [8.871, 6.285, 5.712], [3.822, 5.033, 11.134], [0.75, 1.196, 9.778], [7.275, 6.494, 6.053], [7.709, 5.69, 11.754], [8.621, 7.224, 11.337], [2.263, 4.556, 7.308], [8.531, 4.134, 7.637], [7.102, 0.414, 10.144], [10.399, 9.663, 6.574], [6.222, 5.468, 5.298], [3.064, 0.186, 8.819], [2.954, 3.71, 15.793], [7.186, 9.444, 6.634], [3.805, 0.342, 15.251], [3.949, 9.244, 23.67], [7.437, 0.27, 20.002], [9.143, 5.932, 19.243], [9.186, 1.597, 21.668], [7.446, 6.804, 23.624], [7.451, 9.247, 23.672], [5.697, 2.845, 23.252], [5.749, 6.667, 19.162], [7.448, 0.186, 22.147], [9.182, 3.308, 15.805], [7.297, 5.412, 20.113], [3.947, 1.551, 23.619], [2.466, 9.316, 19.592], [3.952, 5.431, 22.146], [9.198, -0.933, 21.858], [1.82, 7.529, 19.008], [3.946, 3.994, 23.678], [9.71, 7.878, 18.529], [2.192, 1.591, 21.667], [0.452, 3.991, 23.682], [9.194, 6.845, 21.666], [5.7, -0.932, 21.855], [4.371, 8.286, 19.378], [7.193, 2.352, 17.634], [6.728, 8.757, 15.178], [7.674, 4.326, 16.833], [7.301, 1.212, 15.198], [0.703, 1.971, 16.768], [5.701, 8.096, 23.244], [5.694, 1.594, 21.664], [1.084, 4.08, 16.487], [7.447, 3.996, 23.682], [9.052, -0.761, 19.18], [3.05, 6.794, 14.5], [0.442, 1.549, 23.622], [9.196, 2.846, 23.256], [5.657, -0.645, 19.346], [5.7, 4.315, 21.862], [3.926, 0.173, 20.078], [7.448, 5.434, 22.152], [4.104, 5.478, 19.9], [0.558, 5.108, 14.879], [2.202, 8.093, 23.245], [0.452, 5.428, 22.15], [8.895, 1.325, 16.432], [-0.107, 5.623, 17.475], [2.208, 6.84, 21.66], [7.441, 1.553, 23.625], [3.956, 6.802, 23.618], [9.2, 4.319, 21.87], [2.232, 5.456, 19.255], [3.948, 0.182, 22.144], [1.035, 1.633, 18.715], [0.407, 5.439, 20.11], [7.031, 8.312, 19.201], [0.528, -0.243, 19.995], [0.457, 6.799, 23.616], [8.588, -0.557, 17.315], [2.2, 4.313, 21.86], [9.199, 8.098, 23.25], [2.23, 8.598, 16.322], [7.436, 6.068, 17.851], [0.45, 9.24, 23.675], [0.892, 7.375, 17.18], [4.182, 5.324, 15.885], [8.91, 4.044, 18.567], [2.196, -0.935, 21.856], [0.447, 0.181, 22.149], [2.198, 2.845, 23.252], [5.404, -0.15, 17.504], [5.701, 6.844, 21.66], [0.785, 7.2, 13.796], [5.371, 1.733, 16.142], [4.57, 8.849, 15.911], [6.25, -0.021, 12.61], [9.54, 1.332, 18.707], [2.136, 0.111, 18.065], [4.963, 6.707, 17.204], [9.834, 0.381, 14.959], [7.866, 2.616, 19.785], [8.002, -0.549, 13.858], [1.751, 3.521, 18.649], [5.234, 5.823, 14.134], [9.167, 4.511, 13.875], [2.359, 5.739, 17.191], [8.045, 5.626, 15.29], [5.702, 4.072, 16.311], [8.1, 7.691, 16.45], [3.677, 6.443, 11.9], [1.62, 0.074, 15.513], [10.195, 7.895, 15.612]]}, "notes_on_the_results": {"known_limit": "Where our DFT code holds a lanthanide's 4f shell in the core, it uses pslibrary's PAW files with an added f projector. That projector was set by agreement with VASP, so a repeat in VASP isn't wholly independent. "}, "run_times": ["melt and quench of 2 cells with the learned potential PET-MAD, 64 runs (164 atoms): 2,172 to 5,386 s each on 4 vCPUs (AMD EPYC, Intel Xeon).", "r²SCAN relaxation in our DFT code, 128 runs (164 atoms): 154 to 1,190 s each on 16 vCPUs (AMD EPYC, Intel Xeon).", "HSE06 single point in our DFT code, 4 runs (164 atoms): 457 to 624 s each on 16 vCPUs (AMD EPYC)."]}